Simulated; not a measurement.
{"formula": "SnSe", "space_group": "Pnma", "property": "the electronic and static permittivities, Born charges and optical vibrations at Γ", "method": {"name": "the dielectric response, starting from the crystal as relaxed in r²SCAN+rVV10", "program": "our DFT code", "run_in": "r²SCAN+rVV10", "as_run": ["Our DFT code calculated the response to a field by perturbation theory in r²SCAN, and the vibrations at Γ from displacements in r²SCAN+rVV10, for the relaxed crystal."], "by_quantity": ["birefringence: r²SCAN, of the electrons alone, at long wavelengths; in size", "electronic permittivity: r²SCAN", "refractive index: r²SCAN, of the electrons alone, at long wavelengths"], "in_general": "Perturbation theory gives the electronic permittivity and, except in most magnets, the Born charges. Where it can't take the ground state's functional, another stands in. Harmonic vibrations give the ions' part. Against measurements, r²SCAN's electronic permittivity was typically 5% off (HSE06's 2%), at worst 31% high or 66% low, and the top frequency 3%. Across 120 crystals, r²SCAN's static permittivity was typically 4% off below 20, and 21% above. Our DFT code gives the electrons' response and force constants. A repeat uses VASP. Our own scripts take slopes where runs give only forces or Berry phases, impose symmetry and sum rules, find the modes, and apply Gonze and Lee's formulas.", "caveats": ["In our tests r²SCAN's ε∞ was 7% above measurement in GaAs, but 29% in Cu₂O, whose band edge has d states."]}, "notes": ["Our DFT code calculated the response to a field by perturbation theory in r²SCAN, and the vibrations at Γ from displacements in r²SCAN+rVV10, for the relaxed crystal."], "caution": "Some of these results are doubtful; see the notes after them.", "structure": {"cell": {"a": 11.528, "b": 4.121, "c": 4.576}, "sites": [["Sn", "4c", 0.1179, 0.25, 0.1161], ["Se", "4c", 0.3536, 0.25, 0.0145]], "relaxed_in": "r²SCAN+rVV10", "starting_structure": "a calculated one from the Materials Project"}, "values": {"electronic_permittivity": "15.09 (in r²SCAN)", "static_permittivity": 30.5, "refractive_index": "3.885 (in r²SCAN)", "birefringence": "0.259 (in r²SCAN)", "lowest_optical_vibration_at_Γ_in_cm⁻¹": 35, "highest_vibration_at_Γ_without_the_longitudinal_shift_in_cm⁻¹": 193, "highest_vibration_at_Γ_with_the_longitudinal_shift_in_cm⁻¹": 193}, "notes_on_the_results": {"notes": ["Electronic permittivity ε∞, with the ions held: 14.72 along a, 16.29 along b and 14.26 along c, with a mean of 15.09. Well below the gap and above the vibrations, the mean gives a refractive index of 3.885, and the birefringence is 0.259. Light that passes straight through the layers has indices of 3.776 and 4.036, which differ by 0.259. In r²SCAN, whose gaps are usually too narrow, the least direct gap is only 1.13 eV, so the index and the figures that follow from it may be too large. In our tests r²SCAN's ε∞ was 7% above measurement in GaAs, but 29% in Cu₂O, whose band edge has d states.", "Born charges in e, as means over directions: Sn +3.54 (principal values +3.01, +3.75 and +3.87), Se −3.54 (principal values −4.08, −3.87 and −2.68).", "Static permittivity, with the ions free and the cell held: 28.5 along a, 37.0 along b and 26.1 along c, with a mean of 30.5. For a field straight across the layers it is 28.5. Of the 15.4 that the ions add to the mean, 6.92 comes from the vibration at 117 cm⁻¹ (kinetic energy 60% Se and 40% Sn), 3.98 from that at 136 cm⁻¹ (61% Se and 39% Sn) and 2.12 from that at 144 cm⁻¹ (50% Sn and 50% Se). The lowest vibration that adds 0.1 or more is at 61 cm⁻¹ (73% Sn and 27% Se), and adds 0.27. The polar vibrations' mean frequency, weighted by what each adds and taken over inverse squares, is 118 cm⁻¹.", "Optical vibrations at Γ, without the longitudinal shift, run from 35 to 193 cm⁻¹, and number 21. The lowest one's kinetic energy is 69% Sn and 31% Se, and the highest one's 65% Se and 35% Sn. With the field that a long polar wave brings, the polar vibrations reach 190 cm⁻¹ at most, so the highest frequency is still the 193 of one that isn't polar."], "on_the_method": {"caveats": ["In r²SCAN, whose gaps are usually too narrow, the least direct gap is only 1.13 eV, so the index and the figures that follow from it may be too large."]}}, "run_times": {"this_calculation": ["Our DFT code, r²SCAN+rVV10 finite-difference Γ-point phonons with their ground state (8 atoms, 100 k-points): 4.2 min on 16 vCPUs (Intel Xeon).", "Our DFT code, r²SCAN DFPT permittivity and Born charges with their ground state (8 atoms, 100 k-points, 1,008-point k-mesh for the field's response in a reduced basis): 3.1 min on 16 vCPUs (Intel Xeon).", "Together these used 1.9 vCPU-hours."]}}